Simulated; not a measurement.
{"property": "adsorption energy", "adsorbate": "SiH2(NEt2)2", "adsorbate_name": "bis(diethylamino)silane", "adsorbate_formula": "C8H22N2Si", "surface": "a free sheet of graphene", "series": ["Adsorption of the disubstituted silanes, SiH2X2, on a free sheet of graphene, changing the group X", "Adsorption of SiH2(NEt2)2 on layered materials, changing the material"], "definition": "The energy of the slab with one adsorbate, less those of the relaxed clean slab and the free adsorbate, so that a negative one means binding. It has no zero-point, thermal or spin–orbit term.", "method": "Plane-wave PAW DFT, with a dipole correction and Gaussian smearing of 0.2 eV, extrapolated to none. r²SCAN+rVV10 relaxed the slabs at a cutoff of 570 eV with a shifted 3×3 mesh. rev-vdW-DF2 and RPBE-D3 are self-consistent single points on those structures, at 510 eV. D3 is the dftd3 library's, with zero damping for RPBE. The free adsorbate is in a box, at Γ with 0.01 eV of smearing, relaxed from a conformer that the learned potential OrbMol chose. The DFT code's cutoffs are the middle of a smooth edge, and its single points have its search for lower electronic states. The slab's runs have no spin.", "slab": "The sheet has the bulk crystal's lattice, and one atom is held so that it can't drift. Its cell has 50 C, and one adsorbate on one side, which is 0.77 per nm².", "search": "The learned potential PET-MAD with D3 and another learned potential proposed poses from 240 starts and 48 further moves. DFT took a few steps in 10 trials, and went on to relax 4. The search was for the whole molecule, and didn't look for its reactions, whose products may lie much lower. Starts were put in contact, so a barrier may lie between the gas and a structure here.", "known_errors": "Against 9 measured energies of hydrocarbons, N₂ and CO on graphite or graphene, r²SCAN+rVV10 passed our check. It missed them by 0.01 eV on average (3% of their mean), and changes between like cases by 0.02 eV (7%). The other methods' errors in the energies were 6% in rev-vdW-DF2 and 6% in RPBE-D3. None of those adsorbates had Si, so this case counts as unchecked. In 76 adsorptions of molecules on silicon and, less often, its oxide and nitride, mostly weak ones, the mean differences from our values corrected to CCSD(T) were 8% (0.05 eV) for r²SCAN+rVV10, 10% for rev-vdW-DF2, 12% for ωB97M-V, 15% for RPBE-D3 and 17% for HSE06-D3. In 70 random cases, two searches that were at least as thorough as this one differed by over 0.05 eV in five (by up to 1.2 eV, or about 50%), and in a sixth only one of them found a minimum with the molecule whole. So a lower structure is missed in a few per cent or more. In 25 cases, 1.3 to 2 times the area moved the energy by 0.02 eV on average (1%), and 0.19 at most. In 27 cases on nine crystalline faces, a slab half as thick again moved it by 0.01 eV on average (1%) and 0.08 at most, but on rutile TiO₂(110) the thickness moved it by up to 0.3 eV (12%).", "adsorption_energy_eV": {"r²SCAN+rVV10": -0.65, "rev-vdW-DF2": -0.63, "RPBE-D3": -0.64}, "agreement": "The 3 functionals agree on the sign. They span 0.02 eV, or 3% of r²SCAN+rVV10's value.", "log10_of_the_desorption_rate_per_s": {"about": "Only an estimate, which takes the binding energy for the barrier. Its prefactor of 1e16 per second is assumed, and could be off by two or three powers of ten. Each 0.1 eV of error in the energy is about another, and r²SCAN+rVV10 mostly binds too strongly, so the true rate is probably higher, and may lie outside the range. A reaction may come first.", "150 °C": {"r²SCAN+rVV10": 8, "range_over_the_functionals": [8, 8]}, "300 °C": {"r²SCAN+rVV10": 10, "range_over_the_functionals": [10, 10]}}, "in_r²SCAN+rVV10": {"geometry": {"about": "A bond here is a distance within 0.4 Å of the sum of two covalent radii, or 0.3 Å with H.", "binding": "No atom of it is within bonding distance of the surface, and it has no ordinary hydrogen bond.", "pair_that_comes_nearest_to_a_bond_ang": {"adsorbate H to surface C": 2.78}, "height_of_its_lowest_C_over_the_outermost_C_ang": 3.31, "largest_move_in_the_slab_but_for_H_ang": {"C": 0.05}, "shortest_distance_to_its_periodic_images_ang": 4.87}, "parts_of_the_energy_eV": {"straining_the_slab": 0.0, "straining_the_adsorbate": 0.01, "between_its_periodic_images_without_the_slab": -0.01, "joining_the_two_in_those_shapes": -0.65}, "rVV10's_term_within_the_whole_eV": -0.47, "bader_charges_e": {"net_on_the_adsorbate's_atoms": 0.0}, "dipole_of_the_free_adsorbate_debye": 1.08, "work_function_clean_and_covered_eV": [4.27, 4.21], "structure": {"about": "In Å, from the slab's nearest atom, with z along the outward normal.", "cell_ang": [[12.274, 0.0, 0.0], [-6.137, 10.629, 0.0], [0.0, 0.0, 24.0]], "adsorbate": ["Si -2.77 0.39 4.05", "H -3.40 0.65 2.72", "H -3.80 -0.14 5.00", "C 0.90 -0.46 4.25", "C -0.32 -0.62 3.34", "N -1.57 -0.83 4.06", "C -1.79 -2.18 4.58", "C -2.16 -3.21 3.51", "H 0.77 0.41 4.90", "H 1.05 -1.33 4.88", "H 1.80 -0.32 3.65", "H -0.42 0.28 2.73", "H -0.14 -1.44 2.63", "H -0.89 -2.51 5.12", "H -2.59 -2.12 5.32", "H -1.37 -3.30 2.76", "H -3.08 -2.92 3.01", "H -2.30 -4.19 3.96", "C -0.91 3.81 3.43", "C -2.24 3.11 3.68", "N -2.13 1.91 4.49", "C -1.57 2.08 5.83", "C -2.39 3.00 6.73", "H -0.20 3.13 2.95", "H -0.46 4.17 4.36", "H -1.06 4.68 2.78", "H -2.94 3.83 4.14", "H -2.69 2.82 2.73", "H -1.50 1.09 6.29", "H -0.54 2.45 5.77", "H -2.40 4.02 6.35", "H -3.42 2.65 6.80", "H -1.96 3.03 7.74"], "nearest_atoms_of_the_slab": ["C 0.00 0.00 0.00", "C -1.23 -2.13 0.00", "C -1.23 -0.71 -0.01", "C -2.45 0.00 0.00", "C -3.68 3.54 0.03", "C -3.68 2.12 0.03", "C 0.00 -2.83 0.02", "C 0.00 4.25 0.03", "C -2.45 1.42 0.01", "C 0.00 1.42 0.01", "C -1.23 3.54 0.02", "C -2.45 -2.83 0.01", "C 1.23 -2.13 0.03", "C 1.23 -0.71 0.02", "C -3.68 -0.71 0.02", "C -2.45 4.25 0.03", "C -2.45 -4.25 0.03", "C 0.00 5.67 0.04", "C -3.68 -2.13 0.02", "C -4.91 0.00 0.04", "C -1.23 2.13 0.01", "C -4.91 1.42 0.04", "C -1.23 -4.96 0.03", "C 0.00 -4.25 0.03", "C -1.23 6.38 0.05", "C -2.45 5.67 0.05", "C 1.23 3.54 0.04", "C 1.23 2.13 0.03"]}}, "orbital_levels_from_the_vacuum_eV": {"about": "An empty level within 1.2 eV of the vacuum is left out.", "r²SCAN+rVV10": {"free_adsorbate": {"highest_filled": -4.99}}}, "runs_below": "They are those on the slab with its adsorbate, and any that ran out of memory. The references' had like inputs, and are left out with their warnings. The first steps were stopped after six on purpose, which the DFT code can call a failure.", "run_times": ["relaxations with a learned potential, and not DFT (83 atoms): 33 s on one shared H100.", "search for poses with the learned potential PET-MAD-S 1.6.0 and D3 (83 atoms): 1,737 s on 16 vCPUs (AMD EPYC).", "r²SCAN+rVV10 first steps from several poses in the DFT code, 3 runs (83 atoms): 569 to 764 s each on 8 vCPUs (AMD EPYC, Intel Xeon).", "r²SCAN+rVV10 relaxation, 3 runs (83 atoms): 32 to 170 s each on 8 vCPUs (AMD EPYC).", "r²SCAN+rVV10 single point, 4 runs (83 atoms): 46 to 117 s each on 8 vCPUs (AMD EPYC).", "rev-vdW-DF2 and RPBE single points (83 atoms): 50 s on 8 vCPUs (AMD EPYC)."]}